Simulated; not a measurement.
{"formula": "Ca5P3H", "space_group": "P6_3/mcm", "property": "electric field gradients and quadrupole couplings", "method": {"name": "r²SCAN", "program": "dft", "known_error": "In our tests on 74 crystals, 83 quadrupole couplings of various elements lay typically 10% from the measured ones, and within 25% four times in five, though small ones can be far off."}, "notes": ["The gradients are for atoms at rest. Vzz is the tensor's principal value of largest size. A coupling is the size of eQVzz/h, for the isotope's tabulated quadrupole moment Q (Stone, IAEA, INDC(NDS)-0833, 2021). A site's number counts its element's sites in the structure's order.", "Our tests had no ²H."], "caution": "Some of these results are doubtful; see the notes after them.", "structure": {"cell": {"a": 8.245, "c": 6.555}, "sites": [["Ca", "4d", "1/3", "2/3", 0], ["Ca", "6g", 0.2492, 0, 0.25], ["P", "6g", 0.6094, 0, 0.25], ["H", "2b", 0, 0, 0]], "relaxed_in": "r²SCAN", "starting_structure": "a calculated one from the Materials Project"}, "values": {"sites": {"Ca1": {"Vzz_1e21_V_per_m2": 0.64, "asymmetry": 0.0, "Vzz_axis": "along c (towards a neighbouring Ca)", "isotope": "43Ca", "quadrupole_coupling_size_MHz": 0.631, "highest_NQR_line_MHz": 0.135}, "Ca2": {"Vzz_1e21_V_per_m2": -3.84, "asymmetry": 0.51, "Vzz_axis": "at right angles to c (towards a neighbouring P)", "isotope": "43Ca", "quadrupole_coupling_size_MHz": 3.79, "highest_NQR_line_MHz": 0.791}, "P": {"Vzz_1e21_V_per_m2": 1.67, "asymmetry": 0.94}, "H": {"Vzz_1e21_V_per_m2": 0.06, "asymmetry": 0.0, "isotope": "2H", "quadrupole_coupling_size_MHz": 0.0041, "highest_NQR_line_MHz": 0.0031}}}, "ground_state": {"method": "r²SCAN", "program": "dft", "energy_above_hull_meV_per_atom": 0, "magnetic_order": "none"}, "notes_on_the_results": {"notes": ["Where the asymmetry is near 1, Vzz's sign and axis say little.", "The remaining notes are on the crystal's structure and ground state.", "At its size, the gap in r²SCAN is typically 20 to 40% too narrow, by our tests, and can be under half the real one."]}, "run_times": {"this_property": ["r²SCAN single point with electric field gradients (18 atoms, 150 k-points): 16 s on 4 vCPUs (AMD EPYC)."]}}